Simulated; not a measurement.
{"formula": "Ba8AgO2", "space_group": "C2/c", "property": "Bader charges", "method": {"name": "r²SCAN+rVV10, with Bader's analysis of the density", "program": "our DFT code", "known_error": "In our tests on over 100 crystals, our DFT code's and VASP's mean charges of an element differed by 0.01 e in the median, and by about 0.3 e at most, in perchlorates, where our DFT code's match a calculation with all the electrons."}, "notes": ["Sites are numbered by element in the order of the structure's list, and are given only where an element's atoms differ by 0.05 e or more.", "A Bader charge is not an oxidation state: in a salt it's usually smaller, and in an alloy it also counts how the atoms share the space.", "Our own script averages the atoms' charges, and gives any maximum of the density on a bond between two like atoms of a non-metal or metalloid to those atoms.", "Electrons between the atoms, as in an electride, count as an atom's unless the density has a maximum there.", "The remaining notes are on the crystal's structure and ground state.", "r²SCAN+rVV10 can give a metal moments that are too large, or that the real one lacks, and can choose the wrong order."], "structure": {"cell": {"a": 21.65, "b": 9.412, "c": 14.663, "beta": 131.44}, "sites": [["Ba", "8f", 0.0583, 0.239, 0.1654], ["Ba", "8f", 0.0944, 0.2564, 0.6992], ["Ba", "8f", 0.1515, 0.4766, 0.5231], ["Ba", "8f", 0.1651, 0.04, 0.5385], ["Ag", "4e", 0, 0.9721, 0.25], ["O", "8f", 0.0928, 0.2543, 0.5254]], "relaxed_in": "r²SCAN+rVV10", "starting_structure": "a calculated one from the Alexandria database"}, "values": {"mean_charges_e": {"Ba": 0.58, "Ag": -1.67, "O": -1.49}, "charges_of_unlike_sites_e": {"Ba1": 0.66, "Ba2": 0.5, "Ba3": 0.47, "Ba4": 0.71}, "mean_basin_volumes_Å3": {"Ba": 57.9, "Ag": 58.3, "O": 19.1}}, "ground_state": {"method": "r²SCAN+rVV10", "program": "our DFT code", "energy_above_hull_meV_per_atom": 27, "magnetic_order": "ferromagnetic", "kind_of_order_is_decided_in_this_method": false}, "run_times": {"this_property": ["Our DFT code, r²SCAN+rVV10 single point with Bader charges, with its SCF unconverged (22 atoms, 96 k-points, spin-polarised): 12 min on 16 vCPUs (AMD EPYC).", "Our DFT code, r²SCAN+rVV10 single point with Bader charges (22 atoms, 96 k-points, spin-polarised): 9.3 min on 32 vCPUs (AMD EPYC).", "Together these used 8.0 vCPU-hours."]}}